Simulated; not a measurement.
{"formula": "HfTiCo2Bi2", "space_group": "Pm", "property": "spin–orbit splittings at the band edges", "method": {"name": "r²SCAN with spin–orbit coupling", "program": "dft", "known_error": "In our tests on 11 semiconductors with no atom heavier than tellurium, r²SCAN's split-off energies were typically 5% under the measured ones (in Carrier and Wei, arXiv:cond-mat/0403409), while its gaps are usually too narrow, and its spin splittings have had only one test against measurement (Sakano et al., arXiv:1205.3005)."}, "notes": ["The bands, and so the gap, were made self-consistent with spin–orbit coupling, with no atom moved.", "Coordinates of k are in the reciprocal axes of the conventional cell.", "The remaining notes are on the crystal's structure and ground state.", "r²SCAN puts the magnetic metals Cr, Fe and Co too low in energy beside many of their compounds, so one that has been made can seem unstable, most of all where that element is among its competing phases."], "caution": "Some of these results are doubtful; see the notes after them.", "structure": {"cell": {"a": 8.587, "b": 4.296, "c": 12.88, "beta": 109.47}, "sites": [["Hf", "1a", 0, 0, 0], ["Hf", "1a", 0.2508, 0, 0.5005], ["Hf", "1a", 0.5007, 0, 0.0015], ["Hf", "1b", 0.1253, 0.5, 0.7504], ["Ti", "1a", 0.7486, 0, 0.4984], ["Ti", "1b", 0.3765, 0.5, 0.2514], ["Ti", "1b", 0.6236, 0.5, 0.7481], ["Ti", "1b", 0.8743, 0.5, 0.2499], ["Co", "1a", 0.187, 0, 0.8755], ["Co", "1a", 0.4401, 0, 0.3738], ["Co", "1a", 0.6873, 0, 0.8726], ["Co", "1a", 0.9341, 0, 0.3742], ["Co", "1b", 0.0631, 0.5, 0.1291], ["Co", "1b", 0.317, 0.5, 0.6257], ["Co", "1b", 0.566, 0.5, 0.1292], ["Co", "1b", 0.8082, 0.5, 0.6224], ["Bi", "1a", 0.1255, 0, 0.2514], ["Bi", "1a", 0.3794, 0, 0.7504], ["Bi", "1a", 0.6266, 0, 0.2524], ["Bi", "1a", 0.8686, 0, 0.7461], ["Bi", "1b", 0.252, 0.5, 0.0043], ["Bi", "1b", 0.5033, 0.5, 0.4983], ["Bi", "1b", 0.7501, 0.5, -0.0002], ["Bi", "1b", 0.9945, 0.5, 0.4977]], "relaxed_in": "r²SCAN", "starting_structure": "a calculated one from the Open Quantum Materials Database"}, "values": {"r²SCAN_gap_without_the_coupling_eV": 1.05, "r²SCAN_gap_with_the_coupling_eV": 1.02, "valence_top_at": "Γ", "conduction_bottom_at": "near k = (0, 0.46, 0.5)", "valence_spin_splitting_meV": 0, "conduction_spin_splitting_meV": 5, "conduction_spin_splitting_coefficient_α_eV_Å": 0.12}, "ground_state": {"method": "r²SCAN", "program": "dft", "energy_above_hull_meV_per_atom": 8, "magnetic_order": "none"}, "notes_on_the_results": {"notes": ["Without the coupling, the valence edge at Γ has three levels within 2.6 meV. With it, the second pair of levels there lies 2.4 meV lower than the first, and the third 119 meV lower. The closest fit to one threefold level has a split-off energy of 118 meV. That doesn't count as a value, since without the coupling another level lies only 207 meV beyond them, and may be among those pairs.", "Without the coupling, the conduction edge isn't a threefold level that lies clear of the other bands, so it gets no split-off energy.", "Spins at the valence edge: the band's two branches lie within 1 meV of each other. At Γ the level is fourfold, or nearly, so no one linear coefficient describes it.", "Spins at the conduction edge: the band's two branches lie 5.3 meV apart. The edge lies 0.061 Å⁻¹ from the zone-boundary point k = (0, 0.5, 0.5), where time reversal makes them meet, and 2.8 meV lower than the band there. Near that point they part by 2αk, with a linear coefficient α of 0.12 eV Å across [1 0 3] and next to nothing along it. The two branches carry next to no spin. What they have is about 3% of a full spin, and its share on one axis, 69%, doesn't count.", "The remaining notes are on the crystal's structure and ground state.", "Spin–orbit coupling narrows the gap in r²SCAN little, if at all. In our tests on such compounds of Pb, Bi or Po, that gap was typically 20 to 30% narrower than HSE06's, which may itself be too wide."]}, "run_times": {"this_property": ["r²SCAN+SOC single point with band energies (24 atoms, 24 k-points, with a search for the band edges over many further k-points): 4.9 min on 16 vCPUs (AMD EPYC)."]}}